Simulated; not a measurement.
{"formula": "MgSnTeO6", "space_group": "P-31c", "property": "spin–orbit splittings at the band edges", "method": {"name": "r²SCAN with spin–orbit coupling", "program": "dft", "known_error": "In our tests on 11 semiconductors with no atom heavier than tellurium, r²SCAN's split-off energies were typically 5% under the measured ones (in Carrier and Wei, arXiv:cond-mat/0403409), while its gaps are usually too narrow, and its spin splittings have had only one test against measurement (Sakano et al., arXiv:1205.3005)."}, "notes": ["The bands, and so the gap, were made self-consistent with spin–orbit coupling, with no atom moved.", "The crystal has an inversion, which with time reversal keeps every level twofold, so no band's spins are split.", "Coordinates of k are in the reciprocal axes of the conventional cell.", "The remaining notes are on the crystal's structure and ground state.", "The gap in r²SCAN is typically 20 to 30% too narrow, by our tests."], "structure": {"cell": {"a": 5.198, "c": 9.012}, "sites": [["Mg", "2b", 0, 0, 0], ["Sn", "2c", "1/3", "2/3", 0.25], ["Te", "2d", "2/3", "1/3", 0.25], ["O", "12i", -0.0195, 0.3405, 0.1319]], "relaxed_in": "r²SCAN", "starting_structure": "a guess, made by putting other elements into a known structure and scaling its cell"}, "values": {"r²SCAN_gap_without_the_coupling_eV": 2.96, "r²SCAN_gap_with_the_coupling_eV": 2.97, "valence_top_at": "near k = (0.67, −0.33, 0.42)", "conduction_bottom_at": "Γ", "valence_spin_splitting_meV": 0, "valence_spin_splitting_coefficient_α_eV_Å": 0, "conduction_spin_splitting_meV": 0, "conduction_spin_splitting_coefficient_α_eV_Å": 0}, "ground_state": {"method": "r²SCAN", "program": "dft", "energy_above_hull_meV_per_atom": 67, "magnetic_order": "none"}, "notes_on_the_results": {"notes": ["Without the coupling, neither edge is a threefold level that lies clear of the other bands, so no split-off energy is given.", "The remaining notes are on the crystal's structure and ground state.", "The crystal lies 67 meV per atom above another structure of this formula, one built by analogy with a form of MnSnTeO₆, in space group P321."]}, "run_times": {"this_property": ["r²SCAN+SOC single point with band energies (18 atoms, 48 k-points, with a search for the band edges over many further k-points): 14 s on 16 vCPUs (AMD EPYC)."]}}